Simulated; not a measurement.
{"formula": "Rb4Ge(P2Se6)2", "space_group": "Pca2_1", "property": "cell", "units": {"volume": "Å³ per atom", "a": "Å", "b": "Å", "c": "Å"}, "notes": ["A calculated cell leaves out zero-point and thermal expansion, unless its method names them.", "The starting structure is a measured one from the Crystallography Open Database, with 84 atoms in the primitive cell.", "A method without structure_from relaxed the crystal itself. Its time sums all of its runs on this crystal, with any search of magnetic orders. A method with structure_from starts from that ground state, whose runs its time leaves out, and so does one with relaxed_again_from, which then relaxes the crystal by its own method. Runs on elements and free atoms, which many crystals share, are mostly left out too. Machines differ, so like runs' times can differ severalfold. K-points are counted before symmetry."], "caution": "Some of these results are doubtful; see the notes after them.", "calculated": {"the local density approximation": [{"method": "LDA", "program": "our DFT code", "values": {"volume": 27.41, "a": 13.877, "b": 7.002, "c": 23.695}, "vCPU_hours": 7.0, "longest_run": "Our DFT code, LDA single point with band energies (84 atoms, 6 k-points, bands at 31 k-points): 7.9 min on 16 vCPUs (Intel Xeon)"}], "GGAs": [{"method": "AM05", "program": "VASP 6.6.1", "caution": "Some of these results are doubtful; see the notes after them.", "values": {"volume": 32.59, "a": 14.962, "b": 7.393, "c": 24.75}}, {"method": "BLYP", "program": "our DFT code", "caution": "Some of these results are doubtful; see the notes after them.", "values": {"volume": 38.19, "a": 15.467, "b": 8.046, "c": 25.776}, "vCPU_hours": 6.3, "longest_run": "Our DFT code, BLYP single point with band energies (84 atoms, 4 k-points, bands at 12 k-points): 4.7 min on 16 vCPUs (Intel Xeon)"}, {"method": "PBE", "program": "VASP 6.6.1", "values": {"volume": 33.49, "a": 14.986, "b": 7.515, "c": 24.976}}, {"method": "PBE", "program": "our DFT code", "values": {"volume": 33.5, "a": 14.992, "b": 7.519, "c": 24.966}, "vCPU_hours": 6.5, "longest_run": "Our DFT code, PBE relaxation (84 atoms, 6 k-points, 9 steps): 12 min on 16 vCPUs (Intel Xeon)"}, {"method": "PBEsol", "program": "our DFT code", "values": {"volume": 29.7, "a": 14.407, "b": 7.173, "c": 24.145}, "vCPU_hours": 9.3, "longest_run": "Our DFT code, PBEsol single point with band energies (84 atoms, 6 k-points, bands at 49 k-points): 23 min on 16 vCPUs (Intel Xeon)"}, {"method": "PBEsol", "program": "VASP 6.6.1", "values": {"volume": 29.76, "a": 14.419, "b": 7.178, "c": 24.154}}, {"method": "revPBE", "program": "our DFT code", "caution": "Some of these results are doubtful; see the notes after them.", "values": {"volume": 38.38, "a": 15.516, "b": 8.103, "c": 25.645}, "vCPU_hours": 3.6, "longest_run": "Our DFT code, revPBE relaxation (84 atoms, 6 k-points, 11 steps): 3.0 min on 16 vCPUs (AMD EPYC)"}, {"method": "RPBE", "program": "our DFT code", "caution": "Some of these results are doubtful; see the notes after them.", "values": {"volume": 39.06, "a": 15.551, "b": 8.196, "c": 25.744}, "vCPU_hours": 5.0, "longest_run": "Our DFT code, RPBE relaxation (84 atoms, 4 k-points, 8 steps): 4.4 min on 16 vCPUs (Intel Xeon)"}], "GGAs with dispersion forces": [{"method": "BEEF-vdW", "program": "VASP 6.6.1", "values": {"volume": 33.82, "a": 14.82, "b": 7.635, "c": 25.11}}, {"method": "optB86b-vdW", "program": "VASP 6.6.1", "values": {"volume": 29.58, "a": 14.156, "b": 7.228, "c": 24.282}}, {"method": "optB88-vdW", "program": "VASP 6.6.1", "values": {"volume": 30.07, "a": 14.214, "b": 7.271, "c": 24.44}}, {"method": "PBE+D3", "program": "our DFT code", "values": {"volume": 29.28, "a": 14.145, "b": 7.197, "c": 24.165}, "vCPU_hours": 6.4, "longest_run": "Our DFT code, PBE+D3 single point with band energies (84 atoms, 6 k-points, bands at 22 k-points): 7.7 min on 16 vCPUs (Intel Xeon)"}, {"method": "rev-vdW-DF2", "program": "VASP 6.6.1", "values": {"volume": 29.72, "a": 14.193, "b": 7.234, "c": 24.317}}, {"method": "revPBE+D3", "program": "our DFT code", "values": {"volume": 28.81, "a": 14.015, "b": 7.17, "c": 24.081}, "vCPU_hours": 4.1, "longest_run": "Our DFT code, revPBE+D3 single point with band energies (84 atoms, 6 k-points, bands at 49 k-points): 5.3 min on 16 vCPUs (Intel Xeon)"}, {"method": "rVV10", "program": "VASP 6.6.1", "values": {"volume": 30.18, "a": 14.239, "b": 7.268, "c": 24.499}}, {"method": "vdW-DF-cx", "program": "VASP 6.6.1", "values": {"volume": 29.38, "a": 14.169, "b": 7.206, "c": 24.175}}, {"method": "vdW-DF2", "program": "VASP 6.6.1", "values": {"volume": 33.16, "a": 14.672, "b": 7.513, "c": 25.267}}, {"method": "vdW-DF3-opt2", "program": "VASP 6.6.1", "values": {"volume": 29.21, "a": 14.092, "b": 7.191, "c": 24.214}}], "meta-GGAs": [{"method": "LAK", "program": "VASP 6.6.1", "values": {"volume": 31.8, "a": 14.479, "b": 7.474, "c": 24.684}}, {"method": "MS2", "program": "VASP 6.6.1", "values": {"volume": 31.78, "a": 14.658, "b": 7.402, "c": 24.602}}, {"method": "r²SCAN", "program": "our DFT code", "values": {"volume": 31.63, "a": 14.485, "b": 7.455, "c": 24.608}, "vCPU_hours": 8.3, "longest_run": "Our DFT code, r²SCAN single point with band energies (84 atoms, 6 k-points, bands at 49 k-points): 6.7 min on 16 vCPUs (AMD EPYC)"}, {"method": "r²SCAN", "program": "VASP 6.6.1", "values": {"volume": 31.63, "a": 14.501, "b": 7.458, "c": 24.57}}, {"method": "r²SCAN+D3", "program": "our DFT code", "values": {"volume": 29.9, "a": 14.131, "b": 7.313, "c": 24.303}, "vCPU_hours": 6.4, "longest_run": "Our DFT code, r²SCAN+D3 relaxation (84 atoms, 6 k-points, 8 steps): 9.6 min on 16 vCPUs (Intel Xeon)"}, {"method": "r²SCAN+D4", "program": "our DFT code", "values": {"volume": 30.45, "a": 14.243, "b": 7.358, "c": 24.406}, "vCPU_hours": 5.3, "longest_run": "Our DFT code, r²SCAN+D4 single point with band energies (84 atoms, 6 k-points, bands at 49 k-points): 5.2 min on 16 vCPUs (AMD EPYC)"}, {"method": "r²SCAN+rVV10", "program": "our DFT code", "values": {"volume": 29.8, "a": 14.108, "b": 7.304, "c": 24.288}, "vCPU_hours": 9.3, "longest_run": "Our DFT code, r²SCAN+rVV10 single point (84 atoms, 6 k-points, spin-polarised): 10 min on 16 vCPUs (Intel Xeon)"}], "hybrid functionals": [{"method": "B3LYP", "program": "our DFT code", "caution": "Some of these results are doubtful; see the notes after them.", "values": {"volume": 36.65, "a": 15.214, "b": 7.974, "c": 25.373}, "vCPU_hours": 30, "longest_run": "Our DFT code, B3LYP single point with band energies (84 atoms, 4 k-points, bands at 2 k-points): 27 min on 32 vCPUs (Intel Xeon)"}, {"method": "HSE06", "program": "our DFT code", "values": {"volume": 33.3, "a": 14.852, "b": 7.599, "c": 24.783}, "vCPU_hours": 19, "longest_run": "Our DFT code, r²SCAN single point with band energies (84 atoms, 6 k-points, bands at 28 k-points): 11 min on 16 vCPUs (Intel Xeon)"}, {"method": "HSE06+D3", "program": "our DFT code", "values": {"volume": 28.24, "a": 13.87, "b": 7.157, "c": 23.895}, "vCPU_hours": 29, "longest_run": "Our DFT code, HSE06 single point with band energies (84 atoms, 4 k-points, bands at 3 k-points): 27 min on 32 vCPUs (Intel Xeon)"}, {"method": "HSEsol", "program": "our DFT code", "values": {"volume": 30.58, "a": 14.439, "b": 7.334, "c": 24.261}, "vCPU_hours": 128, "longest_run": "Our DFT code, HSEsol relaxation (84 atoms, 2 k-points, 9 steps): 2.3 h on 32 vCPUs (Intel Xeon)"}, {"method": "PBE0", "program": "our DFT code", "values": {"volume": 33.2, "a": 14.826, "b": 7.595, "c": 24.769}, "vCPU_hours": 26, "longest_run": "Our DFT code, PBE0 single point with band energies (84 atoms, 4 k-points, bands at 3 k-points): 24 min on 32 vCPUs (AMD EPYC)"}, {"method": "r²SCAN0", "program": "our DFT code", "values": {"volume": 31.77, "a": 14.487, "b": 7.511, "c": 24.529}, "vCPU_hours": 21, "longest_run": "Our DFT code, r²SCAN0 single point with band energies (84 atoms, 4 k-points, bands at 3 k-points): 18 min on 32 vCPUs (Intel Xeon)"}, {"method": "r²SCANh", "program": "our DFT code", "values": {"volume": 31.79, "a": 14.494, "b": 7.499, "c": 24.57}, "vCPU_hours": 20, "longest_run": "Our DFT code, r²SCANh single point with band energies (84 atoms, 4 k-points, bands at 3 k-points): 16 min on 32 vCPUs (Intel Xeon)"}]}, "without_a_value": [{"methods": ["HSE06 in VASP"], "why": "Our set-up doesn't run it: That cell is over our size limit for HSE06, which counts the cell's volume and its electrons."}, {"methods": ["r²SCAN in ABINIT"], "why": "It gave no result. The electrons did not reach self-consistency."}, {"methods": ["SCAN in VASP"], "why": "Our set-up doesn't run it."}, {"methods": ["revTPSS in VASP"], "why": "It gave no result. It was stopped before it finished."}, {"methods": ["r²SCAN-L in VASP"], "why": "Our set-up doesn't run it."}, {"methods": ["OFR2 in VASP"], "why": "Our set-up doesn't run it."}], "notes_on_the_results": {"notes_on_several_methods": [{"methods": ["AM05", "BLYP", "revPBE", "RPBE", "B3LYP"], "note": "Its relaxation moved far from the starting structure, so its bonding may differ from the real crystal's."}]}}